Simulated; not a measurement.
{"formula": "SrGa", "space_group": "P-1", "property": "optical response and colour of a metal", "method": {"name": "r²SCAN", "program": "dft", "known_error": "In our tests on 21 metals, its reflectance near 633 nm missed the measured one by 4 percentage points in the median, but by 19 to 28 in copper, TiN and AuAl₂, and in an earlier test by 38 in VN."}, "notes": ["The spectrum is that of independent particles, without local fields or spin–orbit coupling. The free electrons' damping isn't calculated, but taken as 0.1 eV. The transitions between bands are smeared by 0.1 eV, and their lifetimes, which would smooth peaks and dips, are left out.", "A reflectance is a flat surface's at normal incidence, and the colour is that of its mirror reflection in daylight. They and ε are means over polarisations. The film is free-standing and has that mean ε, and the sunlight is AM1.5G. The sphere is far smaller than the wavelength, and a value for a range is a mean over photon energy.", "The lowest plasmon is taken as the first energy at which ε₁ rises through zero with an ε₂ under 2, or under 5 if that zero is sharp. The strongest peak of energy loss can lie far higher. Over 8 eV ε₁ often grazes zero, so the plasmon can be many eV wide, and another zero could have counted. Its energy hasn't been tested against measurement."], "caution": "The crystal's structure or ground state is in some doubt; see the notes after the results.", "structure": {"cell": {"a": 6.101, "b": 6.366, "c": 6.683, "alpha": 68.35, "beta": 77.34, "gamma": 83.95}, "sites": [["Sr", "2i", 0.1686, 0.2948, 0.3566], ["Sr", "2i", 0.2757, 0.8481, 0.9307], ["Ga", "2i", 0.2853, 0.3883, 0.807], ["Ga", "2i", 0.3776, 0.7345, 0.4439]], "relaxed_in": "r²SCAN", "starting_structure": "a guess, made by putting other elements into another crystal's structure, and relaxing or resizing it with learned potentials"}, "values": {"unscreened_plasma_energy_of_free_electrons_eV": 2.43, "least_unscreened_plasma_energy_over_polarisations_eV": 2.1, "polarisation_of_plasmon_and_onset": "in the direction in which the crystal conducts best", "lowest_plasmon_eV": 11.27, "interband_onset_eV": null, "reflectance_percent": {"450 nm": 49, "550 nm": 53, "633 nm": 52, "650 nm": 52}, "permittivity_at_633_nm": {"ε1": -0.79, "ε2": 19}, "interband_ε2": {"0.5 eV": 32, "0.75 eV": 23, "1 eV": 20, "1.25 eV": 19, "1.5 eV": 21, "2 eV": 18, "3 eV": 8.3, "5 eV": 5.2}, "plasmonic_quality_−ε1/ε2_at_633_nm": 0.04, "colour_CIELAB": {"L*": 78, "a*": -2, "b*": 3, "C*": 4}, "sunlight_absorbed_by_an_opaque_piece_percent": 48, "daylight_through_a_10_nm_film_percent": 28, "width_of_hyperbolic_range_eV": 0.0, "absorption_of_a_small_sphere_in_water_um2_per_um3": {"400 to 700 nm": 22, "700 to 1350 nm": 6.2}, "mean_interband_ε2_from_800_to_2500_nm": 22}, "ground_state": {"method": "r²SCAN", "program": "dft", "energy_above_hull_meV_per_atom": 35, "magnetic_order": "none"}, "notes_on_the_results": {"notes": ["The free electrons' plasma energy is 2.43 eV (2.7 at 27° from b, 2.4 at 43° from c and 2.1 at 48° from a). The plasmon is given for light polarised in the direction in which the crystal conducts best. That polarisation's ε₁ first rises through zero at 1.08 eV, but with an ε₂ of 15 that is too damped to count as a plasmon. The lowest zero that is sharp, or has little loss, is the plasmon at 11.27 eV.", "For light polarised in the direction in which the crystal conducts best, the ε₂ of the transitions between bands is already over 1 at 0.3 eV, the lowest energy that is looked at, so no onset is given. A clear window, in which it stays under 1 just above the plasmon, is looked for only where the plasmon lies under 5 eV.", "At 633 nm, by axis, ε is −3.7 + 22i at 53° from c, −0.59 + 20i at 52° from c and 1.9 + 14i at 39° from b. Depending on the polarisation, the reflectance runs from 44 to 59%, a contrast of 15 points.", "The absorption of a small sphere of it in water has no strong, clear peak between 0.5 and 5 eV, but rises to 95 μm² per μm³ by 5 eV. The sphere's plasmon needs ε₁ near −3.5 and a small ε₂.", "From 3.14 eV to 4.38 eV, ε₁ is negative for one polarisation and positive for another, and that is the widest of several such stretches. But to count as hyperbolic it has to be larger in size than ε₂ in both, and no such range is 0.05 eV wide. Within that stretch it comes nearest at 3.64 eV, where ε is −2.2 + 7.7i at 53° from b and 0.96 + 6.9i at 19° from c.", "The remaining notes are on the crystal's structure and ground state.", "Another structure of this formula, one built by analogy with a form of SrIn, in space group Cmcm, lies 9 meV per atom below the crystal."]}, "run_times": {"this_property": ["r²SCAN single point with independent-particle optics (8 atoms, 280 k-points, 131 bands, k·p interpolation between the k-points): 53 s on 16 vCPUs (AMD EPYC)."]}}